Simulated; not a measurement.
{"formula": "Cu3Ni3S8", "space_group": "R-3m", "property": "magnetocrystalline anisotropy and orbital moments", "method": {"name": "r²SCAN with spin–orbit coupling, in the projected form, by second variation, summed by tetrahedra, without the spins' canting", "program": "dft", "known_error": "On 20 ferromagnetic metals in our tests, given their measured structures and orders, it had the measured easy direction for 16 and the anisotropy constant within a factor of two for 10, but another order can reverse its sign. r²SCAN has no unique form for spins that can tilt. On 60 random magnets with small cells, in the DFT code but with smearing, older PAW data and coarser k-meshes, the spin–orbit part in its multicollinear form, which we trust less, differed from the projected form's by a median of 21%, and had the other sign for 6."}, "notes": ["The anisotropy is for 0 K, and includes the dipolar energy. We haven't tested the orbital moments against measurements.", "An element's sites are numbered as they come in the structure.", "The remaining notes are on the crystal's structure and ground state.", "Without a U, r²SCAN can turn an insulating sulfide or selenide with moments into a metal, as r²SCAN did GaV₄S₈ in our tests, though most such metals had no gap in HSE06 either."], "caution": "The crystal's structure or ground state is in some doubt; see the notes after the results.", "values": {"anisotropy_constant_MJ_per_m3": 0.011, "anisotropy_energy_meV_per_magnetic_atom": 0.0052, "easy_axis": "c", "direction_is_clear_of_the_k_point_error": true, "spin_magnetisation_T": 0.09, "orbital_moments_μB": {"spins along c": {"Cu1": 0.008, "Cu2": 0.004, "Ni": 0.025}, "spins along a": {"Cu1": 0.007, "Cu2": 0.004, "Ni": 0.024}}}, "structure": {"cell": {"a": 6.779, "c": 16.611}, "sites": [["Cu", "3a", 0, 0, 0], ["Cu", "6c", 0, 0, 0.3767], ["Ni", "9d", 0.5, 0, 0.5], ["S", "6c", 0, 0, 0.2398], ["S", "18h", 0.1544, 0.8456, 0.0898]], "relaxed_in": "r²SCAN", "starting_structure": "a calculated one from the Alexandria database"}, "ground_state": {"method": "r²SCAN", "program": "dft", "energy_above_hull_meV_per_atom": 47, "magnetic_order": "ferromagnetic"}, "notes_on_the_results": {"notes": ["Spin–orbit coupling is added to the collinear state by second variation. In r²SCAN the spin moments within atomic spheres are Cu1 0.12, Cu2 −0.03, Ni 0.48 μB.", "The easy axis is c. Spins at right angles to it, along a, cost 0.0052 meV per magnetic atom more, so K = 0.0114 MJ/m³, to within about 0.0040 from the k-points and how they are summed.", "In meV per magnetic atom, the energy along a less that along c is made of +0.0045 from spin–orbit coupling in second variation with smearing, +0.0012 from removing the smearing and −0.0005 from the dipolar fields between the atoms (without a sample's shape). Half the change in each element's spin–orbit energy is Cu +0.0038, Ni +0.0008, S +0.0002. That splits what two elements cause together equally between them, and would add up to the first part if second order were exact.", "Orbital moments are means over a site's atoms, projected on orthogonalised (Löwdin) atomic orbitals, in second variation, and positive where parallel to the atom's spin.", "The anisotropy field 2|K|/M would be 0.329 T and the hardness 1.38, but no field, magnetic hardness or energy product is given as a value where μ₀M is under 0.2 T.", "The dipolar part is summed over the spin density of the run without spin–orbit coupling. It leaves out each atom's field on itself, taking an atom to be all the points that lie nearest to it.", "In its projected form, r²SCAN sees the spin density only along the direction that is being tested, so a tilt of the spins away from that direction has no exchange field. Symmetry lets the spins cant when they lie along some of these directions. The projected form leaves out the energy of that canting, which can exceed the whole anisotropy, and reverse its sign.", "The finest k-mesh has 1,728 points. The directions' energies are summed on it by tetrahedra, which have no smearing but converge more slowly with the k-mesh. The density, the spin and orbital moments and the elements' shares have a Gaussian smearing of 0.1 eV. The PAW data and the cutoff, of 528 eV, are the defaults of the DFT code.", "The remaining notes are on the crystal's structure and ground state.", "DFT often gives a metal weak moments that the real one lacks, so this one's may not be real."]}, "run_times": {"this_property": ["r²SCAN single point (14 atoms, 6×6×6 k-mesh, spin-polarised): 19 s on 4 vCPUs (Intel Xeon).", "NumPy and SciPy, dipolar sum over the spin density: 9 s on 4 vCPUs (Intel Xeon).", "r²SCAN single point with force-theorem magnetic anisotropy, continued from the converged state (14 atoms, 6×6×6 k-mesh, 12×12×12 k-mesh for the non-self-consistent bands, spin-polarised): 3.2 min on 4 vCPUs (Intel Xeon).", "Together these used 15 vCPU-minutes."]}}